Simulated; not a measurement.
{"material": "amorphous In₂O₃", "defect": "Si in place of In", "method": "These results are calculated by density functional theory, in the hybrid HSE06 unless a key names another functional. The film is modelled by 6 periodic cells, with no surface, which were chosen from 8 for a low energy and a wide gap. First the learned potential PET-MAD-S 1.6 quenched them from the melt at about 60 K/ps, with springs to keep hot anions from pairing. r²SCAN then aged each by keeping whichever of over 100 local disturbances lowered it, and r²SCAN+rVV10 relaxed it to zero stress. Plain r²SCAN then relaxed its atoms once more. Each site is a random In atom of a cell. The film only relaxes about the defect, and isn't melted or annealed with it, so an impurity that was there during growth may be bonded otherwise. Our plane-wave PAW DFT code relaxed each charge at fixed volume and spin, first in r²SCAN (500 eV) from distorted starts and from the neighbouring charges' structures, and then in HSE06 (450 eV) from the best of those, at the k-point (¼, ¼, ¼), with Γ too for the band edges. Spin–orbit coupling and zero-point motion are left out. Charged cells have Kumagai and Oba's correction, and vertical levels that of Gake et al., both in our own code, with the film's dielectric constants from perturbation theory in r²SCAN, at Γ in one to three of its cells.", "known_error": "In our tests, mostly on vacancies, H and main-group guests in oxides and nitrides, a site's thermodynamic level in HSE06 moved by 0.05 eV in VASP at the same structures (root mean square), by 0.2 in a cell four times as large, and by 0.2 with 60% more starts, which moved a mean of six sites by 0.1. Most hardly moved, and a few by 1 eV or more. Those starts moved HSE06's vertical levels by 0.4 eV, and formation energies in both HSE06 and r²SCAN by 0.2, apart from two sites in Si₃N₄. Where we compared them, HSE06's gaps of such cells lay from about 1.5 eV under measured ones (SiO₂ and AlN) to about 1 over (Nb₂O₅), so whether a level near an edge is in a real film's gap isn't settled.", "check_against_measurements": "In HSE06, eleven vertical levels in amorphous oxides were 0.9 eV from measured absorption, photoemission and detrapping energies (root mean square), which misses our bar of 0.6, though an absorption also has the attraction that these leave out. The error in a change was 1.2 eV, against 2.1 for predicting none. HSE06's thermodynamic levels in two silicate glasses failed against redox potentials in melts: under 80% of pairs were in order, and changes were worse than predicting none. A melt compensates each charge and these cells don't, and the errors follow the defect's charge, by about 1 eV for each unit.", "definitions": "A level is the Fermi level at which two relaxed charges are equal in energy, whatever barrier lies between them. A vertical level keeps the atoms of its first charge, and has no attraction between electron and hole. Each method's edges are its own highest filled and lowest empty levels of the same cell with nothing added. They can be tail states, and they and the film's own traps can lie on the miscoordinated atoms that a fast quench leaves. U is the level at which a charge gains an electron less that at which it loses one. It is given only at sites where every carrier is on or beside the defect, and the spin on the Si changes in both steps with no bond between anions made or broken, so its mean needn't be the difference of the mean levels. A carrier counts as spread if under about half of it lies in a sphere of 15 atoms' volume. So small a cell can't hold a shallow, hydrogen-like state. A state with no unpaired electron is spin-restricted. Each method has its own state of each charge, which is the lowest that it found, except that one with a spread carrier has to be 0.7 eV lower to count, and one with a carrier trapped elsewhere 0.5 eV. Charges that weren't tried can be lower, as the film itself can trap further carriers. A bond is any contact within 0.45 Å of the covalent radii's sum that no third atom bridges at over 80°. Formation energies have the Fermi level at the method's own valence edge, and exchange atoms with Si and tetragonal In. They leave out what the glass itself gained, where undoing the defect shows a gain. If the Si held all the change, its formal valence would be the charge plus 3. An atom's spin or share is that in its Voronoi cell.", "charges_tried": ["+1", "0", "−1"], "site": "1 of 6", "place_angstrom": [1.84, 6.7, 9.29], "bonds_of_the_In_that_was_there_in_r2scan": "O at 2.12, O at 2.15, O at 2.15, O at 2.17, O at 2.22, O at 2.27 Å", "the_host_cells_atoms_by_number_of_bonds_in_r2scan": {"In": {"5": 13, "6": 28, "7": 1}, "O": {"3": 12, "4": 51}}, "structure_before_relaxing_made_from_the_r2scan_host": {"lattice_angstrom": [[11.032, 0.12, -0.12], [0.121, 11.403, -0.137], [-0.122, -0.139, 10.785]], "positions_angstrom": {"In1": [9.65, 4.87, 6.31], "In2": [7.88, 2.33, 7.94], "In3": [6.54, 10.0, 7.52], "In4": [6.27, 4.1, 5.9], "In5": [9.14, 10.82, 5.7], "In6": [10.49, 5.0, 2.98], "In7": [1.48, 9.78, 8.03], "In8": [4.71, 3.44, 9.56], "In9": [9.07, 2.32, 4.21], "In10": [7.63, 8.54, 10.56], "In11": [1.3, 7.07, 5.53], "In12": [3.9, 9.38, 10.35], "In13": [7.4, 5.58, 8.67], "In14": [5.98, 8.79, 2.44], "In15": [9.4, 11.39, 9.0], "In16": [10.43, 6.89, 0.0], "In17": [6.09, 0.4, -0.04], "In18": [8.51, 10.86, 2.52], "In19": [4.2, 5.75, 4.13], "In20": [5.63, 0.68, 4.68], "In21": [3.38, 11.33, 2.55], "In22": [8.11, 2.72, 0.98], "In23": [0.84, 10.87, 4.02], "In24": [10.73, 3.53, 9.24], "In25": [0.56, 1.65, 6.93], "In26": [2.47, 4.25, 6.71], "In27": [9.64, 7.98, 3.02], "In28": [0.61, 9.61, 0.47], "In29": [5.18, 3.11, 2.17], "In30": [4.46, 6.92, 7.6], "In31": [0.08, 1.75, 1.26], "In32": [7.37, 5.61, 2.56], "In33": [3.83, 9.44, 5.34], "In34": [2.07, 2.82, 3.87], "In35": [2.38, 7.63, 2.38], "In36": [2.73, 0.99, 10.05], "In37": [7.23, 7.51, 5.22], "In38": [3.84, 1.33, 7.13], "In39": [9.63, 8.28, 7.76], "In40": [2.28, 4.39, 0.65], "In41": [5.04, 6.34, 0.45], "O42": [11.32, 8.32, 9.04], "O43": [1.25, 2.34, 10.48], "O44": [8.19, 3.18, 5.94], "O45": [7.68, 1.35, 9.94], "O46": [2.03, 0.44, 7.96], "O47": [2.35, 4.81, 4.66], "O48": [10.49, 6.82, 6.45], "O49": [4.59, 5.3, 6.25], "O50": [3.22, 8.25, 8.75], "O51": [1.77, 9.74, 2.3], "O52": [2.76, 11.08, 4.61], "O53": [3.21, 3.07, 8.21], "O54": [5.43, 2.2, 6.05], "O55": [7.74, 0.29, 7.35], "O56": [4.25, 8.27, 1.21], "O57": [9.4, 1.28, 2.34], "O58": [3.17, 7.62, 4.33], "O59": [4.07, -0.02, 0.77], "O60": [2.27, 2.23, 5.83], "O61": [5.77, 9.8, 9.49], "O62": [5.76, 6.7, 9.25], "O63": [0.51, 6.91, 3.53], "O64": [2.31, 6.27, 7.27], "O65": [6.32, 3.76, 8.32], "O66": [4.71, 1.2, 9.24], "O67": [3.56, 5.47, -0.8], "O68": [9.75, 8.83, 0.98], "O69": [7.11, 10.25, 1.09], "O70": [8.75, 7.01, 9.4], "O71": [9.45, 6.16, 1.63], "O72": [8.15, 9.0, 6.35], "O73": [1.39, 7.55, 0.58], "O74": [6.29, 4.51, 0.84], "O75": [9.89, 3.36, 0.29], "O76": [3.86, 2.96, 0.55], "O77": [7.71, 0.51, 4.41], "O78": [5.44, 8.33, 6.4], "O79": [8.49, 3.82, 2.78], "O80": [10.48, 10.32, 7.35], "O81": [6.51, 1.6, 1.68], "O82": [0.45, 3.77, 7.38], "O83": [7.8, 9.0, 3.48], "O84": [1.85, 9.01, 6.16], "O85": [5.81, 4.33, 3.77], "O86": [10.61, 3.81, 4.65], "O87": [10.48, 0.92, 5.24], "O88": [7.49, 5.86, 6.55], "O89": [0.61, 5.17, 10.15], "O90": [10.02, 1.73, 8.23], "O91": [4.06, 1.83, 3.42], "O92": [5.01, 10.98, 6.34], "O93": [8.71, 6.36, 4.12], "O94": [8.34, 9.6, 8.96], "O95": [6.86, 7.3, 1.11], "O96": [2.03, 10.34, 10.03], "O97": [5.9, 6.99, 3.65], "O98": [10.11, 9.96, 3.85], "O99": [1.35, 1.07, 2.79], "O100": [1.04, 3.75, 2.24], "O101": [5.05, 10.3, 3.54], "O102": [3.52, 5.69, 2.01], "O103": [8.98, 4.29, 8.34], "O104": [10.66, 11.5, -0.05], "Si105": [1.84, 6.7, 9.29]}}, "gap_in_hse06_ev": 2.2, "gap_in_r2scan_ev": 1.18, "levels": [{"charges": "+1/0", "above_valence_edge_in_hse06_ev": null, "below_conduction_edge_in_hse06_ev": null, "notes_on_hse06": ["Here there is no value, as a carrier is spread over the cell at charge 0."]}, {"charges": "0/−1", "above_valence_edge_in_hse06_ev": null, "below_conduction_edge_in_hse06_ev": null, "notes_on_hse06": ["Here there is no value, as a carrier is spread over the cell at charge 0 and −1."]}], "states_in_hse06": [{"charge": "+1", "unpaired_electrons": 0, "lowest_of_the_charges_tried_at_fermi_levels": "throughout the gap", "formation_energy_in_r2scan_ev": -4.22, "correction_included_in_hse06_ev": -0.02, "bonds_of_the_added_Si": "O at 1.64, O at 1.64, O at 1.66, O at 1.70 Å", "other_minima": [{"uncorrected_energy_over_this_in_hse06_ev": 0.16, "unpaired_electrons": 0}], "unpaired_electrons_tried_in_either_method": [0], "starts": {"HSE06": 2, "r²SCAN": 8}, "largest_force_ev_per_angstrom": 0.024, "relaxed_positions_of_atoms_that_moved_over_0.15_angstrom": {"In7": [1.38, 9.94, 8.03], "In10": [7.16, 8.39, 10.28], "In11": [1.08, 7.51, 5.57], "In12": [3.77, 9.29, 10.46], "In16": [10.49, 6.72, -0.09], "In18": [8.42, 11.06, 2.33], "In22": [8.12, 2.86, 0.9], "In23": [0.71, 10.74, 3.83], "In25": [0.51, 1.63, 6.78], "In27": [9.74, 8.12, 3.23], "In28": [0.63, 9.89, 0.7], "In30": [4.37, 6.93, 7.74], "In31": [0.1, 1.93, 1.24], "In40": [2.44, 4.38, 0.58], "O42": [11.52, 8.03, 8.76], "O47": [2.51, 4.65, 4.6], "O50": [3.06, 7.57, 9.35], "O51": [2.03, 9.77, 2.25], "O52": [2.6, 10.92, 4.63], "O57": [9.38, 1.47, 2.22], "O61": [5.56, 9.72, 9.42], "O62": [5.9, 6.82, 9.27], "O64": [2.13, 6.2, 7.47], "O67": [3.88, 5.22, -0.77], "O68": [10.26, 10.0, 2.21], "O71": [9.55, 6.46, 1.67], "O73": [0.91, 7.85, 0.79], "O74": [6.4, 4.48, 0.95], "O75": [9.93, 3.57, 0.16], "O79": [8.58, 3.95, 2.71], "O80": [10.41, 10.26, 7.51], "O83": [7.92, 9.2, 3.51], "O84": [2.35, 8.78, 6.7], "O87": [10.43, 0.81, 5.12], "O89": [1.0, 5.52, 9.87], "O98": [10.72, 9.33, 4.82], "O104": [10.76, 11.67, -0.19], "Si105": [1.66, 6.77, 8.93]}}, {"charge": "0", "unpaired_electrons": 1, "carriers": "some spread over the cell", "bonds_of_the_added_Si": "O at 1.64, O at 1.64, O at 1.66, O at 1.70 Å", "atoms_with_most_spin": [{"atom": "In16", "spin": 0.02, "from_the_added_atom_angstrom": 3.0, "bonds": "O at 2.02, O at 2.06, O at 2.07, O at 2.13 Å"}], "other_minima": [{"uncorrected_energy_over_this_in_hse06_ev": 0.21, "unpaired_electrons": 1}], "unpaired_electrons_tried_in_either_method": [1], "starts": {"HSE06": 3, "r²SCAN": 19}, "largest_force_ev_per_angstrom": 0.021, "relaxed_positions_of_atoms_that_moved_over_0.15_angstrom": {"In7": [1.39, 9.95, 8.03], "In10": [7.16, 8.39, 10.29], "In11": [1.08, 7.51, 5.58], "In12": [3.77, 9.29, 10.46], "In16": [10.48, 6.7, -0.07], "In18": [8.41, 11.06, 2.33], "In22": [8.11, 2.87, 0.9], "In23": [0.7, 10.74, 3.83], "In25": [0.51, 1.63, 6.78], "In27": [9.74, 8.12, 3.24], "In28": [0.62, 9.88, 0.69], "In30": [4.37, 6.94, 7.74], "In31": [0.09, 1.94, 1.24], "In40": [2.43, 4.38, 0.58], "O42": [11.53, 8.05, 8.76], "O47": [2.5, 4.66, 4.61], "O50": [3.05, 7.57, 9.35], "O51": [2.02, 9.76, 2.25], "O52": [2.59, 10.92, 4.63], "O57": [9.38, 1.48, 2.22], "O61": [5.56, 9.73, 9.42], "O62": [5.9, 6.82, 9.28], "O64": [2.13, 6.21, 7.47], "O67": [3.88, 5.22, -0.77], "O68": [10.25, 10.0, 2.21], "O71": [9.53, 6.46, 1.69], "O73": [0.9, 7.83, 0.79], "O75": [9.93, 3.59, 0.17], "O79": [8.58, 3.95, 2.71], "O80": [10.41, 10.27, 7.51], "O83": [7.92, 9.19, 3.52], "O84": [2.36, 8.78, 6.7], "O87": [10.43, 0.82, 5.12], "O89": [0.99, 5.52, 9.87], "O98": [10.73, 9.33, 4.83], "O104": [10.76, 11.68, -0.18], "Si105": [1.66, 6.78, 8.93]}}, {"charge": "−1", "unpaired_electrons": 0, "carriers": "some spread over the cell", "bonds_of_the_added_Si": "O at 1.63, O at 1.64, O at 1.66, O at 1.69 Å", "unpaired_electrons_tried_in_either_method": [0, 2], "starts": {"HSE06": 2, "r²SCAN": 41}, "largest_force_ev_per_angstrom": 0.022, "relaxed_positions_of_atoms_that_moved_over_0.15_angstrom": {"In7": [1.4, 9.94, 8.03], "In10": [7.17, 8.39, 10.3], "In11": [1.1, 7.51, 5.58], "In12": [3.78, 9.29, 10.46], "In16": [10.47, 6.66, -0.06], "In18": [8.42, 11.06, 2.33], "In22": [8.12, 2.88, 0.9], "In23": [0.7, 10.74, 3.82], "In25": [0.52, 1.63, 6.78], "In27": [9.75, 8.11, 3.25], "In28": [0.61, 9.86, 0.68], "In30": [4.38, 6.94, 7.74], "In31": [0.1, 1.93, 1.24], "In40": [2.44, 4.38, 0.58], "O42": [11.55, 8.06, 8.75], "O47": [2.5, 4.66, 4.61], "O50": [3.06, 7.56, 9.36], "O51": [2.02, 9.75, 2.24], "O52": [2.6, 10.91, 4.63], "O57": [9.39, 1.47, 2.22], "O61": [5.57, 9.72, 9.43], "O62": [5.9, 6.82, 9.29], "O64": [2.13, 6.21, 7.47], "O67": [3.89, 5.21, -0.77], "O68": [10.25, 9.99, 2.22], "O71": [9.52, 6.45, 1.71], "O73": [0.89, 7.81, 0.79], "O74": [6.41, 4.47, 0.94], "O75": [9.94, 3.6, 0.17], "O76": [3.92, 2.84, 0.62], "O79": [8.59, 3.95, 2.72], "O80": [10.42, 10.28, 7.51], "O83": [7.92, 9.18, 3.53], "O84": [2.38, 8.78, 6.71], "O87": [10.44, 0.82, 5.12], "O89": [1.0, 5.52, 9.86], "O98": [10.74, 9.32, 4.83], "O104": [10.77, 11.67, -0.18], "Si105": [1.66, 6.78, 8.93]}}]}